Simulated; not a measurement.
{"formula": "La2Co4InGe3", "space_group": "P-4m2", "property": "magnetocrystalline anisotropy and orbital moments", "method": {"name": "r²SCAN with spin–orbit coupling, in the projected form, by second variation, summed by tetrahedra", "program": "dft", "known_error": "On 20 ferromagnetic metals in our tests, given their measured structures and orders, it had the measured easy direction for 16 and the anisotropy constant within a factor of two for 10, but another order can reverse its sign. r²SCAN has no unique form for spins that can tilt. On 60 random magnets with small cells, in the DFT code but with smearing, older PAW data and coarser k-meshes, the spin–orbit part in its multicollinear form, which we trust less, differed from the projected form's by a median of 21%, and had the other sign for 6. In the projected form, second variation came within 10% of self-consistent runs for 56 of the 58 of those that had both."}, "notes": ["The anisotropy is for 0 K, and includes the dipolar energy. We haven't tested the orbital moments against measurements.", "The remaining notes are on the crystal's structure and ground state.", "r²SCAN puts the magnetic metals Cr, Fe and Co too low in energy beside many of their compounds, so one that has been made can seem unstable, most of all where that element is among its competing phases.", "r²SCAN can give a metal moments that are too large, or that the real one lacks, and can choose the wrong order."], "caution": "Some of these results are doubtful; see the notes after them.", "values": {"anisotropy_constant_MJ_per_m3": 0.026, "anisotropy_energy_meV_per_magnetic_atom": 0.0073, "easy_axis": "c", "hard_axis": "b", "direction_is_clear_of_the_k_point_error": false, "orbital_moments_μB": {"spins along c": {"Co1": 0.077, "Co2": 0.079, "Co3": 0.086}, "spins along a": {"Co1": 0.082, "Co2": 0.084, "Co3": 0.091}}}, "structure": {"cell": {"a": 4.195, "c": 10.456}, "sites": [["La", "2g", 0, 0.5, 0.2342], ["Co", "1a", 0, 0, 0], ["Co", "1b", 0.5, 0.5, 0], ["Co", "2g", 0, 0.5, 0.6446], ["In", "1c", 0.5, 0.5, 0.5], ["Ge", "1d", 0, 0, 0.5], ["Ge", "2g", 0, 0.5, 0.8815]], "relaxed_in": "r²SCAN", "starting_structure": "a guess, made by putting other elements into a known structure and scaling its cell"}, "ground_state": {"method": "r²SCAN", "program": "dft", "energy_above_hull_meV_per_atom": 137, "magnetic_order": "ferrimagnetic", "kind_of_order_is_decided_in_this_method": false}, "notes_on_the_results": {"notes": ["In the calculated order, spins are opposed in all of the Co1–Co2 pairs at 2.97 Å and in none of the Co1–Co1 pairs at 4.19 Å. An element's sites are numbered as they come in the structure. The real crystal's pattern can be another.", "Spin–orbit coupling is added to the collinear state by second variation. In r²SCAN the spin moments within atomic spheres are Co1 −1.40, Co2 1.41, Co3 ±1.61 μB.", "The easiest direction comes out as c. Spins along a cost 0.0073 meV per magnetic atom more, and along b, the hardest, 0.0740. The barrier between the first two is K = 0.0256 MJ/m³, to within about 0.0271 from the k-points and how they are summed. K is too near its error, so which direction is easier isn't settled. The order has less symmetry than the crystal, and these directions are for one of its domains.", "In meV per magnetic atom, the energy along a less that along c is made of +0.0093 from spin–orbit coupling in second variation with smearing, −0.0007 from removing the smearing and −0.0013 from the dipolar fields between the atoms (without a sample's shape). Half the change in each element's spin–orbit energy is La +0.0386, Co −0.0289, In −0.0067, Ge +0.0056. That splits what two elements cause together equally between them, and would add up to the first part if second order were exact.", "Orbital moments are means over a site's atoms, projected on orthogonalised (Löwdin) atomic orbitals, in second variation, and positive where parallel to the atom's spin.", "The elements' parts nearly cancel, so second variation may be far off a self-consistent result.", "The dipolar part is summed over the spin density of the run without spin–orbit coupling. It leaves out each atom's field on itself, taking an atom to be all the points that lie nearest to it. With touching spheres as the atoms, it would be −0.0026 meV per magnetic atom, in place of −0.0013.", "In its projected form, r²SCAN sees the spin density only along the direction that is being tested, so a tilt of the spins away from that direction has no exchange field.", "The finest k-mesh has 5,400 points. The directions' energies are summed on it by tetrahedra, which have no smearing but converge more slowly with the k-mesh. The density, the spin and orbital moments and the elements' shares have a Gaussian smearing of 0.1 eV. The PAW data and the cutoff, of 561 eV, are the defaults of the DFT code.", "The remaining notes are on the crystal's structure and ground state.", "Its opposed Co moments are equal, as in an antiferromagnet, and it counts as ferrimagnetic only because no symmetry relates their sites."]}, "run_times": {"this_property": ["r²SCAN single point (10 atoms, 200 k-points, spin-polarised): 3.1 min on 8 vCPUs (Intel Xeon).", "NumPy and SciPy, dipolar sum over the spin density: 8 s on 8 vCPUs (Intel Xeon).", "r²SCAN single point with force-theorem magnetic anisotropy, continued from the converged state, 2 runs (10 atoms, 200 k-points, spin-polarised): 7.1 min (1,600-point k-mesh for the non-self-consistent bands) and 12 min (5,400-point k-mesh for the non-self-consistent bands) on 8 vCPUs (Intel Xeon).", "Together these used 3.0 vCPU-hours."]}}